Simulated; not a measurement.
{"formula": "ThMgIr4", "space_group": "F-43m", "property": "Mössbauer parameters", "of": {"nucleus": "193Ir"}, "method": {"name": "r²SCAN", "program": "dft", "known_error": "These runs use's own PAW data, which differ from the ground state's."}, "notes": ["Spin–orbit coupling is left out, which can move the gradients at and beside Th and Ir. In our tests it moved some heavy elements' by next to nothing, and Bi's in Bi₂Se₃ by over half."], "values": {"sites": {"Ir": {"isomer_shift_mm_per_s": 0.99, "quadrupole_splitting_mm_per_s": -3.47, "Vzz_1e21_V_per_m2": -22.5, "asymmetry": 0, "Vzz_axis": "along ⟨111⟩"}}}, "structure": {"cell": {"a": 7.528}, "sites": [["Th", "4a", 0, 0, 0], ["Mg", "4c", 0.25, 0.25, 0.25], ["Ir", "16e", 0.624, 0.624, 0.624]], "relaxed_in": "r²SCAN", "starting_structure": "a calculated one from the Open Quantum Materials Database"}, "ground_state": {"method": "r²SCAN", "program": "dft", "energy_above_hull_meV_per_atom": 0, "magnetic_order": "none"}, "notes_on_the_results": {"notes": ["The parameters are for atoms at rest. Velocities are for the γ ray of 73 keV. The splitting has the sign of eQVzz, for the ground level's tabulated quadrupole moment Q of +751 mb (Stone, IAEA, INDC(NDS)-0833, 2021).", "By Löwdin's projections in the DFT code, Ir's d orbitals hold 8.01 electrons, and dxy + dx²−y² − (dxz + dyz)/2 − dz² is +0.29, with z along the axis of Vzz. These counts move charge from anions to cations, so they compare only between sites with like neighbours, and to about 0.03 electron. A positive imbalance makes Vzz more positive, but uneven p orbitals, which aren't counted, often outweigh it.", "The isomer shift is against Ir metal, from the density at the nucleus by a straight line that is fitted to the measured shifts of 7 sites. So few sites make the known error itself unsure, and five of them are complex ions, which we calculated in salts of our own choice."]}, "run_times": {"this_property": ["r²SCAN single point with electric field gradients (6 atoms, 16×16×16 k-mesh): 57 s on 4 vCPUs (Intel Xeon).", "r²SCAN single point with electric field gradients on a coarser k-mesh as a check (6 atoms, 12×12×12 k-mesh): 25 s on 4 vCPUs (Intel Xeon).", "r²SCAN single point (6 atoms, 1,024 k-points): 11 s on 4 vCPUs (Intel Xeon).", "Together these used 6.2 vCPU-minutes."]}}